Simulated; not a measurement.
{"material": "amorphous SiO₂/largely crystalline HfO₂ with an oxide layer of 75% Ba and 25% Y", "family": "dipole layers between amorphous silica and largely crystalline hafnia", "design": {"dopant": "Ba", "codopant": "Y", "share": 25}, "added_cations_1e14_per_cm2": {"Ba": 5.44, "Y": 1.81}, "method": "Learned potentials made this structure. NEP89 quenched the two films, and PET-MAD relaxed them, and then, with every mass set to 25 u, melted the middle of the stack at 5000 K, held it at 3200 K for 4.5 ps, cooled it to 1400 K in 9 ps and then to 100 K, and relaxed it. r²SCAN at 500 eV (PAW, Γ point, dipole correction) then relaxed it for up to 12 steps, towards 0.12 eV/Å. Atoms tagged 0 stayed where the potentials put them, and those tagged 2 moved as one body. The undoped stacks' and crystalline oxides' values were calculated beforehand in the DFT code, with the same PAW files. A threshold shift is the vacuum step of a blank, which is the same stack with a layer of HfO₂, less this stack's.", "check_against_measurements": "This method missed its check: for six elements, differences between mean shifts were 0.32 V off, where 0.25 was allowed and predicting no change gives 0.44. That supports a large change's direction, and not its size. The other quantities are unchecked. No measured shift was compared for Ba. Measured with Y alone, in other stacks: −0.14 V for 0.1 nm of its oxide, and −0.22 V for 0.7 nm (Zheng et al., IEEE Transactions on Electron Devices, 2022).", "limits": "There is no silicon channel, gate metal or fixed charge, and the layer was put at the interface by hand. The potentials have no explicit long-range electrostatics. PET-MAD's energies favour large dipoles more than r²SCAN's do, so it probably exaggerates differences between layers. The slab's free faces can set its gap. The melt's height is fixed by an assumed volume for each oxide, which the added thickness mostly repeats.", "note": "This is one small glass. Its step scatters from glass to glass by 0.6 to 1.2 V, depending on the layer, so only the mean of many is a prediction. A state's shares are as the DFT code divides it among the atoms, and another division would give other shares.", "zero_of_the_shifts": "The blank only adds HfO₂ to HfO₂, which should shift nothing, yet its vacuum step lies 0.26 ± 0.05 V from that of the stack with no layer, for an unknown cause. So the zero of these shifts is unsure by about that much, and those from the blank were mostly more negative than the measured ones.", "threshold_shift_of_all_cells_V": {"mean": -1.22, "standard_error": 0.086, "cells": 128, "mean_from_the_stack_with_no_layer": -0.955}, "r2SCAN": {"vacuum_step_hafnia_less_silica_eV": 0.24, "slab_gap_eV": 3.782, "highest_filled_state_shares": {"Si": 0.0, "O": 0.95, "Hf": 0.05, "Ba": 0.0, "Y": 0.0}, "lowest_empty_state_shares": {"Si": 0.22, "O": 0.65, "Hf": 0.01, "Ba": 0.09, "Y": 0.03}, "threshold_shift_V": -1.767, "largest_force_left_eV_per_angstrom": 0.29, "dopants": {"Ba": {"effective_coordination_number": 4.58, "oxygen_bond_angstrom": 2.685, "share_of_its_oxygens_on_Si": 0.44, "share_of_its_oxygens_on_Hf": 0.68}, "Y": {"effective_coordination_number": 5.19, "oxygen_bond_angstrom": 2.291, "share_of_its_oxygens_on_Si": 0.58, "share_of_its_oxygens_on_Hf": 0.5}}, "Si_O_Si_bridges": 42, "oxygens_on_one_Si": 12, "O_O_bonds": 0}, "structure_from_the_learned_potentials": {"cell_angstrom": [10.5, 10.5, 30.0], "elements": "Si Si O O Si O Si O Si Si O O O O O O Si O O Si O O Si O O O O O Si O O O O Si O O Si Si O O Si O Si Si O O Si Si O O O O O O Si O O O O O O O Si O O Si O Si Si O O Si O O O Hf Hf O Hf Hf O Hf Hf O O O O O O Hf O O O O O O O O O Hf Hf O O O Hf Hf O O O Hf O O O O Hf O Hf O O Hf Hf O Hf Hf Hf Hf O O O O O Hf O Hf O O O O O Hf O O O Hf Ba O Y O Ba O O O O Ba Ba O Y O Ba Ba O", "tags": "10101111000111100010000110110000000110011110001110101001110001100001000111221222111212212211122122212112111212222121112212112121112222112121112211111111111111111", "positions_angstrom": [[0.656, 4.11, 12.053], [3.743, 7.962, 6.362], [9.44, 7.849, 12.951], [6.683, 7.696, 8.257], [9.248, 6.453, 12.02], [1.252, 7.726, 9.753], [4.458, 0.364, 17.542], [2.714, 5.618, 9.394], [7.82, 4.75, 7.415], [2.595, 2.684, 7.691], [5.491, 1.182, 6.528], [2.879, 0.466, 17.921], [10.293, 3.288, 13.098], [5.48, 0.524, 18.812], [7.108, 8.736, 12.368], [7.615, 5.301, 8.933], [2.109, 6.927, 8.671], [10.08, 1.79, 8.527], [6.146, 7.186, 10.594], [6.416, 6.373, 9.141], [4.412, 10.348, 8.49], [3.906, 3.559, 8.01], [4.159, 0.345, 6.954], [8.404, 3.874, 18.903], [5.129, 9.882, 10.92], [9.396, 4.462, 7.251], [4.487, 2.716, 12.849], [7.083, 9.69, 9.685], [6.806, 7.455, 6.645], [1.114, 6.364, 7.539], [6.284, 1.548, 9.024], [2.072, 2.208, 9.127], [2.573, 7.153, 5.509], [4.028, 4.717, 9.131], [5.128, 5.672, 8.478], [0.264, 3.696, 10.462], [10.17, 8.115, 9.735], [6.64, 1.864, 7.459], [7.368, 5.939, 6.389], [9.165, 0.018, 12.526], [0.148, 10.386, 11.748], [2.282, 4.11, 12.242], [8.508, 9.192, 13.202], [9.496, 8.738, 6.717], [3.752, 9.564, 6.062], [1.523, 3.654, 7.018], [4.5, 8.784, 15.564], [0.573, 2.254, 9.752], [4.444, 4.156, 10.59], [0.493, 5.216, 5.322], [7.945, 5.6, 12.335], [6.892, 3.44, 7.182], [0.201, 5.719, 12.218], [9.544, 8.254, 8.278], [1.056, 6.641, 5.947], [9.239, 7.039, 10.498], [10.161, 9.512, 10.477], [0.487, 1.295, 11.04], [3.296, 7.754, 7.926], [2.926, 1.389, 6.8], [8.011, 1.134, 7.062], [1.28, 9.88, 12.725], [3.959, 4.07, 12.198], [10.473, 7.84, 5.764], [5.292, 7.533, 6.029], [9.605, 1.288, 7.033], [10.063, 10.273, 6.652], [5.675, 0.085, 9.492], [0.107, 3.94, 6.314], [7.954, 8.522, 6.175], [10.096, 2.412, 5.925], [6.413, 8.801, 10.888], [5.891, 2.362, 20.95], [2.886, 9.089, 15.418], [1.919, 4.014, 22.861], [8.639, 0.513, 24.243], [7.206, 2.154, 19.296], [4.637, 7.518, 22.668], [3.392, 0.515, 24.253], [6.053, 2.264, 23.143], [5.814, 7.265, 18.891], [8.58, 7.794, 16.274], [1.778, 2.376, 18.311], [9.89, 4.017, 22.657], [0.69, 2.264, 21.035], [9.889, 0.516, 22.661], [4.688, 2.268, 24.619], [5.624, 9.094, 20.886], [4.638, 0.519, 22.665], [0.806, 5.765, 23.143], [0.762, 4.161, 18.884], [8.022, 0.212, 19.698], [8.67, 2.323, 20.754], [9.887, 7.516, 22.658], [1.918, 7.517, 22.863], [2.963, 8.104, 19.598], [9.936, 2.268, 24.617], [7.496, 9.266, 24.667], [7.496, 5.761, 24.672], [6.926, 0.527, 15.781], [6.053, 9.265, 23.145], [3.328, 2.812, 19.505], [5.875, 4.149, 18.818], [2.246, 2.265, 24.678], [9.874, 7.485, 20.562], [9.904, 0.684, 20.457], [3.439, 5.557, 20.254], [2.247, 9.266, 24.678], [0.302, 9.346, 20.984], [3.391, 7.515, 24.255], [7.168, 0.515, 22.851], [4.638, 4.022, 22.667], [1.918, 0.515, 22.865], [4.663, 9.236, 17.185], [0.805, 2.265, 23.146], [5.434, 9.809, 14.729], [7.301, 5.763, 19.225], [5.908, 5.701, 21.014], [9.937, 9.261, 24.617], [8.642, 7.511, 24.244], [9.848, 3.966, 20.468], [7.495, 2.262, 24.666], [6.755, 9.227, 19.077], [4.575, 7.34, 20.474], [0.804, 9.264, 23.146], [1.794, 5.939, 19.188], [7.168, 4.015, 22.853], [8.727, 5.686, 20.653], [8.166, 7.983, 19.745], [4.972, 1.294, 16.335], [7.165, 7.513, 22.859], [3.391, 4.015, 24.254], [9.937, 5.762, 24.614], [8.641, 4.012, 24.242], [0.685, 5.803, 21.017], [7.742, 6.619, 14.941], [4.688, 5.766, 24.629], [0.054, 8.046, 16.107], [2.245, 5.766, 24.674], [4.699, 3.936, 20.461], [0.439, 7.415, 18.885], [7.57, 1.924, 14.629], [4.69, 9.268, 24.624], [6.051, 5.763, 23.15], [1.542, 7.571, 13.883], [0.288, 1.052, 18.699], [6.221, 6.68, 13.494], [8.23, 6.254, 17.54], [8.856, 3.721, 16.317], [8.199, 9.459, 14.734], [7.462, 9.305, 17.144], [4.792, 7.247, 15.169], [4.559, 5.364, 12.986], [3.054, 1.177, 14.212], [7.899, 2.733, 12.353], [7.552, 1.719, 17.336], [1.84, 8.535, 17.46], [2.503, 6.402, 17.38], [3.333, 0.206, 20.569], [4.2, 4.73, 16.501], [2.206, 2.98, 16.542]]}, "structure_after_r2SCAN": {"cell_angstrom": [10.5, 10.5, 30.0], "elements": "Si Si O O Si O Si O Si Si O O O O O O Si O O Si O O Si O O O O O Si O O O O Si O O Si Si O O Si O Si Si O O Si Si O O O O O O Si O O O O O O O Si O O Si O Si Si O O Si O O O Hf Hf O Hf Hf O Hf Hf O O O O O O Hf O O O O O O O O O Hf Hf O O O Hf Hf O O O Hf O O O O Hf O Hf O O Hf Hf O Hf Hf Hf Hf O O O O O Hf O Hf O O O O O Hf O O O Hf Ba O Y O Ba O O O O Ba Ba O Y O Ba Ba O", "tags": "10101111000111100010000110110000000110011110001110101001110001100001000111221222111212212211122122212112111212222121112212112121112222112121112211111111111111111", "positions_angstrom": [[0.546, 4.034, 12.019], [3.743, 7.962, 6.362], [9.479, 7.776, 12.817], [6.683, 7.696, 8.257], [9.14, 6.395, 11.928], [1.251, 7.719, 9.754], [4.428, -0.117, 17.296], [2.716, 5.619, 9.382], [7.82, 4.75, 7.415], [2.595, 2.684, 7.691], [5.491, 1.182, 6.528], [2.85, -0.011, 17.624], [10.21, 3.194, 13.068], [5.418, 0.144, 18.558], [7.198, 8.77, 12.28], [7.615, 5.301, 8.933], [2.109, 6.927, 8.671], [10.08, 1.79, 8.527], [6.111, 7.217, 10.562], [6.416, 6.373, 9.141], [4.412, 10.348, 8.49], [3.906, 3.559, 8.01], [4.159, 0.345, 6.954], [8.229, 3.334, 18.708], [5.166, 9.911, 10.922], [9.396, 4.462, 7.251], [4.376, 2.921, 13.039], [7.08, 9.69, 9.623], [6.806, 7.455, 6.645], [1.114, 6.364, 7.539], [6.284, 1.548, 9.024], [2.072, 2.208, 9.127], [2.573, 7.153, 5.509], [4.028, 4.717, 9.131], [5.128, 5.672, 8.478], [0.178, 3.626, 10.432], [10.164, 8.1, 9.73], [6.64, 1.864, 7.459], [7.368, 5.939, 6.389], [9.263, -0.022, 12.524], [0.206, 10.334, 11.72], [2.167, 4.122, 12.183], [8.599, 9.122, 13.13], [9.496, 8.738, 6.717], [3.752, 9.564, 6.062], [1.523, 3.654, 7.018], [4.561, 8.118, 15.581], [0.58, 2.208, 9.755], [4.388, 4.098, 10.584], [0.493, 5.216, 5.322], [7.803, 5.579, 12.16], [6.892, 3.44, 7.182], [0.055, 5.609, 12.136], [9.544, 8.254, 8.278], [1.056, 6.641, 5.947], [9.205, 7.01, 10.414], [10.158, 9.511, 10.436], [0.603, 1.237, 11.03], [3.296, 7.754, 7.926], [2.926, 1.389, 6.8], [8.011, 1.134, 7.062], [1.352, 9.764, 12.649], [3.848, 4.181, 12.191], [10.473, 7.84, 5.764], [5.292, 7.533, 6.029], [9.605, 1.288, 7.033], [10.063, 10.273, 6.652], [5.68, 0.085, 9.482], [0.107, 3.94, 6.314], [7.954, 8.522, 6.175], [10.096, 2.412, 5.925], [6.442, 8.81, 10.859], [5.709, 1.855, 20.662], [2.98, 8.471, 15.378], [1.773, 3.444, 22.59], [8.493, -0.058, 23.972], [7.09, 1.591, 19.091], [4.492, 6.948, 22.396], [3.246, -0.055, 23.981], [5.907, 1.694, 22.871], [5.702, 6.734, 18.644], [8.636, 7.336, 16.188], [1.621, 1.753, 17.997], [9.744, 3.447, 22.385], [0.557, 1.697, 20.743], [9.743, -0.054, 22.389], [4.542, 1.698, 24.348], [5.522, 8.574, 20.629], [4.492, -0.052, 22.393], [0.66, 5.195, 22.871], [0.502, 3.509, 18.53], [7.907, -0.34, 19.456], [8.535, 1.737, 20.536], [9.741, 6.946, 22.386], [1.772, 6.947, 22.591], [2.943, 7.796, 19.351], [9.79, 1.697, 24.345], [7.35, 8.696, 24.395], [7.35, 5.19, 24.4], [6.95, 0.098, 15.605], [5.907, 8.695, 22.873], [3.151, 2.458, 19.098], [5.716, 3.686, 18.525], [2.1, 1.695, 24.407], [9.755, 6.902, 20.297], [9.782, 0.087, 20.205], [3.273, 5.093, 20.019], [2.101, 8.695, 24.406], [0.156, 8.76, 20.716], [3.245, 6.945, 23.983], [7.022, -0.056, 22.58], [4.492, 3.452, 22.396], [1.772, -0.055, 22.593], [4.772, 8.763, 17.108], [0.659, 1.694, 22.875], [5.552, 8.863, 14.521], [7.181, 5.243, 18.963], [5.771, 5.156, 20.739], [9.791, 8.691, 24.346], [8.496, 6.941, 23.972], [9.669, 3.392, 20.239], [7.349, 1.692, 24.394], [6.627, 8.686, 18.82], [4.437, 6.842, 20.211], [0.658, 8.694, 22.874], [1.612, 5.19, 18.906], [7.022, 3.445, 22.581], [8.578, 5.145, 20.412], [8.083, 7.436, 19.418], [4.917, 0.679, 15.979], [7.019, 6.943, 22.588], [3.245, 3.444, 23.982], [9.791, 5.192, 24.342], [8.495, 3.442, 23.97], [0.535, 5.169, 20.736], [7.865, 6.394, 14.701], [4.542, 5.196, 24.357], [0.091, 7.602, 15.926], [2.099, 5.195, 24.402], [4.568, 3.466, 20.172], [0.383, 6.765, 18.656], [7.417, 1.535, 14.416], [4.544, 8.697, 24.352], [5.905, 5.192, 22.879], [1.567, 7.3, 13.66], [0.222, 0.37, 18.445], [6.149, 6.719, 13.528], [8.211, 5.678, 17.287], [9.034, 3.239, 16.224], [8.348, 9.285, 14.673], [7.45, 8.799, 16.959], [4.896, 6.549, 15.426], [4.334, 5.617, 12.775], [2.9, 0.983, 14.11], [7.776, 2.701, 12.342], [7.564, 1.219, 17.118], [1.808, 7.957, 17.34], [2.418, 5.782, 17.2], [3.233, -0.24, 20.305], [4.18, 4.21, 16.288], [1.869, 2.331, 16.188]]}, "run_times": ["melt and quench of 2 cells with the learned potential PET-MAD, 64 runs (161 atoms): 1,936 to 6,638 s each on 4 vCPUs (AMD EPYC, Intel Xeon).", "r²SCAN relaxation, 128 runs (161 atoms): 107 to 960 s each on 16 vCPUs (AMD EPYC, Intel Xeon).", "HSE06 single point, 4 runs (161 atoms): 423 to 945 s each on 16 vCPUs (AMD EPYC, Intel Xeon)."]}